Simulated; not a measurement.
{"molecule": "Ta(OMe)5", "what": "How pentamethoxotantalum ionises, takes up an electron and breaks into ions, in the gas", "formula": "C5H15O5Ta", "ligands": {"OMe": "methoxo"}, "about": "Each species is calculated as one molecule in vacuum, in its lowest form found. Molecules are chosen to fill series, and some have never been made.", "series": ["The ions of TaX5, in the gas", "The ions of TaCl₅₋ₙ(OMe)ₙ, in the gas", "The ions of Ta(OMe)ₙ, in the gas", "Ions by the loss of X from TaX5, in the gas", "Ions by the loss of OMe from Ta(OMe)ₙ, in the gas"], "method": {"program": "PySCF 2.15.1, with density fitting. Our own code converges most of its orbitals, by direct minimisation, moves the atoms, and does some of its sums in a faster order.", "structures": "Relaxed in ωB97X-D3(BJ) and def2-TZVP (def2-SVP on C and H past 12 atoms), with core potentials beyond Kr, and with diffuse s and p functions for an anion. Differences of its forces gave the harmonic vibrations. Hirshfeld's charges and spins rest on spherical, spin-restricted Hartree–Fock atoms in their ground configurations, with fractional fillings.", "search": "A neutral's shapes, conformers and spins were searched with the learned potential OrbMol-v2, and then with DFT. Each ion was relaxed in its likely spins, first in def2-SVP, from the neutral's structure, from forms that the potential proposed and, with up to 8 atoms, from stretched and bent ones. It's the lowest form that any start reached, even if its bonds changed. Other isomers weren't searched for, and may lie lower.", "energies": "Differences of single points on those structures, with all electrons and scalar relativity (X2C), in x2c-TZVPPall with diffuse s, p and d functions (on H, x2c-TZVPall with a diffuse s). Each electronic state is the lowest found in ωB97X-D3(BJ), and the other methods start from it. Open shells are unrestricted, and so is a singlet where that was found to lower it. The main method is ωB97M-V, whose VV10 term is added after convergence, and B2GP-PLYP is a double hybrid. Each species has the spin that is lowest in ωB97M-V, unless all three other functionals put another lower. PBE0, and r²SCAN more so, tend to spread a hole or an extra electron too widely, which makes such ions too stable. An anion counts only if it holds its electron, in ωB97M-V and at its own structure, since the energy of one that doesn't depends on the basis.", "shared_terms": "Every method's value includes the same spin–orbit shift, from two-component X2C with Boettger's screening, in a split-valence basis, with 30% exact and 70% non-collinear Slater exchange, whose spin part is scaled where a transition metal's spin would otherwise change. In tests that scaling itself lowered a state by up to 0.14 eV (2% of an ionisation energy), and which states had it isn't recorded. The shift can also miss much of a degenerate level's lowering, which matters most in small radicals of heavy metals. Adiabatic values and thresholds are for 0 K, with the same unscaled zero-point energies. Vertical ones have none. An affinity is positive where the anion lies below the neutral.", "neutrals_whose_search_was_refined_in_PBE0-D3(BJ)_in_dft": ["Ta(OMe)5", "Ta(OMe)4", "OCH3"]}, "checks_against_measurements": ["On 24 measured vertical ionisation energies of transition metals' compounds (d⁰ and d¹⁰ halides and oxides, metallocenes and two carbonyls), ωB97M-V is off by a mean of 0.22 eV (2.3%), which passes the limit of 5% that was set beforehand, as do its trends. It had no case like this one, so this counts as unchecked.", "On 23 measured adiabatic ionisation energies of transition metals' compounds (small oxides, carbonyls, Cp compounds and three monofluorides), ωB97M-V is off by a mean of 0.22 eV (2.9%), which passes the limit of 5% that was set beforehand, as do its trends. It had no case like this one, so this counts as unchecked.", "On 36 measured adiabatic electron affinities of transition metals' compounds (mostly oxides and carbonyls, with only two halides), ωB97M-V is off by a mean of 0.20 eV (9.8%), which passes the limit of 12% that was set beforehand, as do its trends. It had no case like this one, so this counts as unchecked.", "On 14 measured vertical detachment energies (two thirds of them of metal halides' closed-shell anions), ωB97M-V is off by a mean of 0.13 eV (2.7%), but that is too few to judge. It gave no value for 1 more. Its mean signed error is -2.0%, and its largest is 0.22 eV. Its differences between related molecules are 17% off, and 5 of the 5 that are clearly not zero have the right sign. The other methods' mean errors are PBE0-D3(BJ) 11.1% on 14, r²SCAN-D4 15.0% on 14, B2GP-PLYP-D3(BJ) 5.4% on 14, CCSD(T) 1.2% on 14.", "On 16 measured thresholds of dissociative ionisation (of halomethanes, three hydrides and three carbonyls), ωB97M-V is off by a mean of 0.25 eV (2.1%), which passes the limit of 3% that was set beforehand, as do its trends. It had no case like this one, so this counts as unchecked.", "Vertical affinities and the other thresholds have no check of their own."], "check_of_the_search": "120 of these molecules, of up to 25 atoms, were drawn at random and calculated again from other starts, with twice the search. Of 63 main-group ones, 59 kept their ionisation energies and adiabatic affinity within 0.05 eV (about 0.5% of an ionisation energy), and in 1 a value changed by over 0.2 eV or only one search found the ion. Of 57 with a transition metal, 54 kept their ionisation energies and adiabatic affinity within 0.05 eV (about 0.5% of an ionisation energy), and in none a value changed by over 0.2 eV or only one search found the ion.", "check_in_a_second_code": "Psi4 1.11 repeated ωB97M-V's single points for 56 small molecules drawn at random, from its own first guess and with no search for the electronic state. Of 99 adiabatic ionisation energies and affinities, 88 agree within 0.02 eV (about 0.2% of an ionisation energy, or 1% of an affinity), and 9 differ by over 0.1 eV. In 8 of those Psi4's total energies are the higher, as they would be if it stopped in a higher state. The median difference is 0.3 meV. ", "ionisation": {"vertical_ionisation_energy": {"eV": {"ωB97M-V": 9.7, "PBE0-D3(BJ)": 9.22, "r²SCAN-D4": 8.74, "B2GP-PLYP-D3(BJ)": 9.76}, "agreement": "They agree on its sign, and span 1.02 eV (11% of ωB97M-V's).", "of_which_eV": {"spin–orbit": -0.01}}, "adiabatic_ionisation_energy": {"eV": {"ωB97M-V": 8.23, "PBE0-D3(BJ)": 8.08, "r²SCAN-D4": 8.05, "B2GP-PLYP-D3(BJ)": 8.24}, "agreement": "They agree on its sign, and span 0.19 eV (2% of ωB97M-V's).", "of_which_eV": {"zero-point": -0.07, "spin–orbit": -0.04}}, "the_ion's_relaxation_from_the_neutral's_structure_in_ωB97M-V_eV": -1.37, "the_orbital_that_is_emptied_in_ωB97M-V": {"percent_on": {"O 2p": 79, "H 1s": 13, "C 2p": 5}, "rms_radius_Å": 2.0, "without_that_electron_it_is_a": "doublet"}}, "attachment": {"adiabatic_electron_affinity": {"eV": {"ωB97M-V": -0.16, "PBE0-D3(BJ)": -0.3, "r²SCAN-D4": -0.38, "B2GP-PLYP-D3(BJ)": -0.42}, "agreement": "They agree on its sign, and span 0.26 eV (162% of ωB97M-V's).", "of_which_eV": {"zero-point": 0.11, "spin–orbit": 0.0}}, "anion's_vertical_detachment_energy": {"eV": {"ωB97M-V": 0.66, "PBE0-D3(BJ)": 0.53, "r²SCAN-D4": 0.4, "B2GP-PLYP-D3(BJ)": 0.36}, "agreement": "They agree on its sign, and span 0.30 eV (45% of ωB97M-V's).", "of_which_eV": {"spin–orbit": 0.03}}, "the_extra_electron's_orbital_in_the_relaxed_anion_in_ωB97M-V": {"percent_on": {"Ta 5d": 78, "O 2p": 10, "beyond the free atoms' filled and partly filled shells": 6}, "rms_radius_Å": 1.5, "without_that_electron_it_is_a": "singlet"}, "notes": ["At the neutral's structure, Ta(OMe)5⁻ isn't bound in these calculations, so no vertical affinity is given.", "In ωB97M-V the anion lies above the neutral and a free electron, so it's at best metastable."]}, "breaking": {"a_threshold_is": "The least energy that an electron has to bring, for two parts at rest in their lowest forms. An ion can appear later than that, since no barrier or rate of breaking is calculated, and attachment happens only at the molecule's resonances, which aren't calculated either. A negative threshold means that the step gives out energy. To break a bond into neutrals or an ion pair, an electron usually has to excite the molecule first, which can take several eV more than the energy given. Only the breaks that are listed were calculated, and another, such as one within a ligand or the loss of H2 or HX, may need less.", "breaks": [{"parts": [{"species": "Ta(OMe)4", "name": "tetramethoxotantalum", "spins": {"Ta(OMe)4": "doublet", "Ta(OMe)4⁺": "singlet", "Ta(OMe)4⁻": "singlet"}, "in_ωB97M-V_eV": {"adiabatic ionisation energy": 4.5, "adiabatic electron affinity": 0.74}}, {"species": "OCH3", "name": "methoxy radical", "spins": {"OCH3": "doublet", "OCH3⁺": "singlet", "OCH3⁻": "singlet"}, "in_ωB97M-V_eV": {"adiabatic ionisation energy, to OCH3⁺ (rearranged)": 7.17, "adiabatic electron affinity": 1.46}, "notes": ["OCH3⁺ has 1 stretched or broken C–H bond (1.89 Å) and 1 new O–H contact at a bonding distance (0.98 Å).", "In the search's def2-SVP, the lowest form with the neutral's bonds is a triplet 3.5 eV higher, which may not be a minimum."]}], "thresholds": [{"bond dissociation energy at 0 K": "Ta(OMe)5 → Ta(OMe)4 + OCH3", "eV": {"ωB97M-V": 4.39, "PBE0-D3(BJ)": 4.25, "r²SCAN-D4": 4.28, "B2GP-PLYP-D3(BJ)": 4.56}, "agreement": "They agree on its sign, and span 0.31 eV (7% of ωB97M-V's).", "of_which_eV": {"zero-point": -0.18, "spin–orbit": 0.01}}, {"dissociative ionisation": "e⁻ + Ta(OMe)5 → Ta(OMe)4⁺ + OCH3 + 2 e⁻", "eV": {"ωB97M-V": 8.89, "PBE0-D3(BJ)": 8.71, "r²SCAN-D4": 8.79, "B2GP-PLYP-D3(BJ)": 8.87}, "agreement": "They agree on its sign, and span 0.18 eV (2% of ωB97M-V's).", "of_which_eV": {"zero-point": -0.13, "spin–orbit": -0.05}, "dissociation_energy_of_Ta(OMe)5⁺_into_these_in_ωB97M-V_eV": 0.66}, {"dissociative ionisation": "e⁻ + Ta(OMe)5 → Ta(OMe)4 + OCH3⁺ (rearranged) + 2 e⁻", "eV": {"ωB97M-V": 11.56, "PBE0-D3(BJ)": 11.61, "r²SCAN-D4": 11.72, "B2GP-PLYP-D3(BJ)": 11.73}, "agreement": "They agree on its sign, and span 0.17 eV (1% of ωB97M-V's).", "of_which_eV": {"zero-point": -0.07, "spin–orbit": 0.01}, "dissociation_energy_of_Ta(OMe)5⁺_into_these_in_ωB97M-V_eV": 3.34}, {"dissociative attachment": "e⁻ + Ta(OMe)5 → Ta(OMe)4⁻ + OCH3", "eV": {"ωB97M-V": 3.65, "PBE0-D3(BJ)": 3.69, "r²SCAN-D4": 3.75, "B2GP-PLYP-D3(BJ)": 3.89}, "agreement": "They agree on its sign, and span 0.24 eV (7% of ωB97M-V's).", "of_which_eV": {"zero-point": -0.22, "spin–orbit": 0.03}, "dissociation_energy_of_Ta(OMe)5⁻_into_these_in_ωB97M-V_eV": 3.49}, {"dissociative attachment": "e⁻ + Ta(OMe)5 → Ta(OMe)4 + OCH3⁻", "eV": {"ωB97M-V": 2.93, "PBE0-D3(BJ)": 2.87, "r²SCAN-D4": 2.89, "B2GP-PLYP-D3(BJ)": 3.06}, "agreement": "They agree on its sign, and span 0.19 eV (6% of ωB97M-V's).", "of_which_eV": {"zero-point": -0.21, "spin–orbit": 0.01}, "dissociation_energy_of_Ta(OMe)5⁻_into_these_in_ωB97M-V_eV": 2.77}, {"ion pair": "e⁻ + Ta(OMe)5 → Ta(OMe)4⁺ + OCH3⁻ + e⁻", "eV": {"ωB97M-V": 7.43, "PBE0-D3(BJ)": 7.34, "r²SCAN-D4": 7.4, "B2GP-PLYP-D3(BJ)": 7.37}, "agreement": "They agree on its sign, and span 0.09 eV (1% of ωB97M-V's).", "of_which_eV": {"zero-point": -0.16, "spin–orbit": -0.05}}]}], "notes": ["In ωB97M-V the lowest dissociative ionisation here is e⁻ + Ta(OMe)5 → Ta(OMe)4⁺ + OCH3 + 2 e⁻, at 8.89 eV. It's the lowest in the other methods too.", "In ωB97M-V the lowest dissociative attachment here is e⁻ + Ta(OMe)5 → Ta(OMe)4 + OCH3⁻, at 2.93 eV. It's the lowest in the other methods too."]}, "structures": [{"species": "Ta(OMe)5", "spin": "singlet", "in_ωB97X-D3(BJ)": {"parts": [{"part": "Ta", "count": 1, "Hirshfeld_charge_e": 0.87}, {"part": "OMe", "count": 1, "distances_Å": {"Ta–O": 1.91}, "Hirshfeld_charge_e": -0.17}, {"part": "OMe", "count": 3, "distances_Å": {"Ta–O": 1.92}, "Hirshfeld_charge_e": -0.18}, {"part": "OMe", "count": 1, "distances_Å": {"Ta–O": 1.897}, "Hirshfeld_charge_e": -0.16}], "angles_degrees": {"O–Ta–O": [86, 87, 90, 91, 92, 95, 119, 122, 173]}, "zero_point_energy_eV": 5.728, "atoms_Å": "Ta 0.000 0.000 0.000; C 2.295 -1.004 1.918; O 1.574 -0.790 0.740; H 2.071 -2.001 2.340; H 2.034 -0.237 2.669; H 3.379 -0.951 1.715; C -0.455 -3.025 0.278; O -0.855 -1.718 -0.058; H -0.965 -3.352 1.201; H 0.635 -3.082 0.435; H -0.733 -3.717 -0.535; C 0.460 1.311 -2.746; O 0.852 0.649 -1.565; H 0.629 0.654 -3.615; H -0.607 1.586 -2.704; H 1.064 2.224 -2.876; C -3.070 0.424 -0.526; O -1.702 0.715 -0.548; H -3.556 0.880 0.355; H -3.227 -0.669 -0.487; H -3.560 0.821 -1.432; C -0.910 2.124 2.034; O -0.057 1.107 1.567; H -0.319 3.023 2.279; H -1.665 2.393 1.275; H -1.428 1.791 2.950"}}, {"species": "Ta(OMe)5⁺", "spin": "doublet", "⟨S²⟩_in_ωB97M-V": 0.75, "starts_relaxed": {"by the learned potential": 35, "by DFT": 2}, "in_ωB97X-D3(BJ)": {"parts": [{"part": "Ta", "count": 1, "Hirshfeld_charge_e": 0.93, "Hirshfeld_spin": 0.01}, {"part": "OMe", "count": 2, "distances_Å": {"Ta–O": 1.849}, "Hirshfeld_charge_e": -0.04, "Hirshfeld_spin": 0.03}, {"part": "OMe", "count": 1, "distances_Å": {"Ta–O": 2.326}, "Hirshfeld_charge_e": 0.25, "Hirshfeld_spin": 0.96}, {"part": "OMe", "count": 1, "distances_Å": {"Ta–O": 1.871}, "Hirshfeld_charge_e": -0.07, "Hirshfeld_spin": 0.0}, {"part": "OMe", "count": 1, "distances_Å": {"Ta–O": 1.833}, "Hirshfeld_charge_e": -0.02, "Hirshfeld_spin": 0.0}], "angles_degrees": {"O–Ta–O": [78, 80, 99, 101, 102, 115, 116, 119, 179]}, "zero_point_energy_eV": 5.659, "atoms_Å": "Ta 0.000 0.000 0.000; C 1.579 -1.497 2.432; O 0.914 -0.880 1.345; H 0.895 -2.202 2.927; H 1.896 -0.726 3.150; H 2.463 -2.037 2.060; C 0.063 -3.119 -1.186; O -0.579 -2.223 -0.368; H 0.013 -4.138 -0.764; H 1.076 -2.797 -1.475; H -0.558 -3.140 -2.115; C 1.378 0.450 -2.772; O 0.700 -0.229 -1.720; H 2.303 -0.093 -3.013; H 0.729 0.478 -3.659; H 1.626 1.478 -2.465; C -3.219 -0.189 0.191; O -1.838 0.117 0.115; H -3.354 -1.281 0.203; H -3.733 0.241 -0.681; H -3.634 0.245 1.112; C 0.721 3.098 0.627; O 0.488 1.743 0.287; H -0.242 3.597 0.810; H 1.343 3.144 1.532; H 1.242 3.595 -0.204"}}, {"species": "Ta(OMe)5⁻", "spin": "doublet", "⟨S²⟩_in_ωB97M-V": 0.75, "starts_relaxed": {"by the learned potential": 35, "by DFT": 3}, "in_ωB97X-D3(BJ)": {"parts": [{"part": "Ta", "count": 1, "Hirshfeld_charge_e": 0.69, "Hirshfeld_spin": 0.78}, {"part": "OMe", "count": 2, "distances_Å": {"Ta–O": 1.984}, "Hirshfeld_charge_e": -0.32, "Hirshfeld_spin": 0.05}, {"part": "OMe", "count": 1, "distances_Å": {"Ta–O": 2.052}, "Hirshfeld_charge_e": -0.37, "Hirshfeld_spin": 0.06}, {"part": "OMe", "count": 1, "distances_Å": {"Ta–O": 1.96}, "Hirshfeld_charge_e": -0.3, "Hirshfeld_spin": 0.01}, {"part": "OMe", "count": 1, "distances_Å": {"Ta–O": 2.036}, "Hirshfeld_charge_e": -0.37, "Hirshfeld_spin": 0.06}], "angles_degrees": {"O–Ta–O": [88, 89, 90, 91, 114, 123, 124, 178]}, "zero_point_energy_eV": 5.617, "atoms_Å": "Ta 0.000 0.000 0.000; C 1.592 -1.335 2.252; O 0.924 -1.425 1.024; H 1.002 -1.819 3.058; H 1.777 -0.285 2.545; H 2.567 -1.863 2.198; C -0.190 -2.607 -1.616; O -0.810 -1.419 -1.241; H -0.939 -3.380 -1.896; H 0.439 -3.024 -0.804; H 0.470 -2.470 -2.503; C 0.690 0.698 -2.912; O 0.821 0.896 -1.538; H 0.398 1.642 -3.416; H 1.653 0.373 -3.356; H -0.073 -0.069 -3.144; C -3.033 -0.279 0.405; O -1.827 0.388 0.647; H -2.936 -1.023 -0.407; H -3.824 0.447 0.124; H -3.382 -0.805 1.317; C 0.279 2.660 1.431; O 0.788 1.376 1.278; H 0.670 3.140 2.356; H 0.562 3.321 0.582; H -0.830 2.664 1.496"}}], "run_times": ["ωB97X-D3(BJ) relaxations of a neutral species, with its vibrations, and its single points in four functionals and with spin–orbit coupling, and its ions at that structure, its Hartree–Fock orbitals and its dipole in small fields, in PySCF, 2 runs (21 to 26 atoms): 2,218 to 3,061 s each on 16 vCPUs (Intel Xeon).", "search over the ions' shapes, conformers and spins, with the learned potential OrbMol-v2, 3 runs (5 to 26 atoms): 34 to 369 s each on 4 vCPUs (AMD EPYC).", "ωB97X-D3(BJ) relaxations of a cation, with its vibrations, and its single points in four functionals and with spin–orbit coupling, in PySCF, 2 runs (21 to 26 atoms): 1,384 to 3,864 s each on 16 vCPUs (AMD EPYC).", "ωB97X-D3(BJ) relaxations of an anion, with its vibrations, and its single points in four functionals and with spin–orbit coupling, in PySCF, 2 runs (21 to 26 atoms): 1,889 to 5,775 s each on 16 vCPUs (AMD EPYC).", "ωB97X-D3(BJ) relaxations of a neutral species, with its vibrations, and its single points in four functionals and with spin–orbit coupling, and its ions at that structure, its Hartree–Fock orbitals and its dipole in small fields, in PySCF (5 atoms): 64 s on 4 vCPUs (AMD EPYC).", "ωB97X-D3(BJ) relaxations of a cation, with its vibrations, and its single points in four functionals and with spin–orbit coupling, in PySCF (5 atoms): 71 s on 4 vCPUs (AMD EPYC).", "ωB97X-D3(BJ) relaxations of an anion, with its vibrations, and its single points in four functionals and with spin–orbit coupling, in PySCF (5 atoms): 70 s on 4 vCPUs (AMD EPYC)."]}